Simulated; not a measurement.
{"material": "amorphous B₆₇H₂₄N₉ at 1.426 g/cm³", "nominal_atomic_percent": {"B": 67.0, "H": 24.0, "N": 9.0}, "how_its_cells_were_made": "Learned potentials (NEPs) cooled 6 melts of about 121 atoms (starting temperature 2300 to 2800 K) at 5 to 22 K/ps, at the stated density. Of several coolings of each, the amorphous one of lowest energy was annealed by the learned potential PET-MAD. The amorphous ones were 6 from NEP89. VASP, in r²SCAN+rVV10 without spin, then relaxed each glass's atoms at 0 K. Springs hindered gas molecules from forming while it was hot. The density is an input. So fast a quench leaves far more dangling bonds than a real film has, and the composition may really crystallise or unmix.", "cell": "Number 4 of 5. One cell's values scatter about the glass's.", "atoms_in_the_cell": {"B": 80, "H": 29, "N": 11}, "structure": {"method": "A learned potential's quench, last relaxed in r²SCAN+rVV10 by our DFT code.", "cubic_cell_side_angstrom": 10.687, "positions_angstrom": {"B": [[8.85, 2.11, 7.69], [5.57, 1.94, 8.64], [4.3, 3.19, 8.73], [6.35, 1.95, 6.52], [7.4, 4.08, 3.95], [5.33, 9.64, 1.22], [5.88, 3.79, 0.74], [4.11, 3.08, 3.12], [7.73, 5.19, 2.55], [8.97, 5.48, 7.91], [5.0, 6.24, 8.54], [1.25, 0.22, 1.35], [8.25, 3.49, 2.48], [10.1, 8.58, 5.39], [5.69, 3.67, 3.74], [4.31, 3.23, 4.93], [4.04, 1.74, 7.69], [9.43, 2.83, 5.86], [2.05, 3.38, 6.94], [4.8, 2.12, 6.08], [7.2, 1.75, 7.86], [5.85, 5.46, 7.12], [4.31, 8.82, 4.34], [5.3, 7.22, 7.1], [5.03, 10.64, 2.62], [7.12, 2.69, 1.41], [3.74, 7.37, 6.25], [3.01, 3.95, 5.72], [5.57, 6.59, 4.23], [10.42, 1.82, 7.15], [2.63, 2.4, 8.55], [6.22, 1.25, 2.49], [6.27, 5.41, 1.48], [8.18, 1.51, 0.01], [1.9, 8.67, 5.14], [4.99, 6.21, 5.71], [10.4, 4.34, 8.35], [2.46, 6.53, 7.12], [3.85, 0.18, 1.33], [7.76, 3.09, 6.72], [5.58, 2.82, 2.18], [5.06, 2.81, 10.24], [4.53, 4.65, 6.21], [0.89, 6.84, 6.62], [3.95, 1.64, 0.34], [7.49, 4.82, 7.03], [3.75, 7.41, 7.99], [10.01, 4.52, 5.42], [7.59, 4.34, 1.0], [3.12, 2.19, 5.92], [0.29, 3.7, 6.61], [4.49, 4.65, 7.99], [6.95, 2.54, 3.22], [10.15, 2.3, 8.89], [5.36, 0.97, 10.15], [4.39, 1.64, 2.13], [2.78, 10.15, 3.22], [8.49, 9.51, 3.61], [10.39, 5.57, 6.8], [3.24, 5.8, 5.69], [8.2, 4.13, 5.44], [2.4, 1.4, 10.05], [2.95, 4.84, 7.14], [8.16, 2.31, 9.25], [0.77, 2.88, 7.97], [6.82, 10.42, 1.85], [8.5, 3.82, 8.26], [6.77, 1.11, 0.76], [0.24, 9.82, 3.39], [3.72, 0.17, 10.01], [6.15, 5.32, 3.3], [5.05, 4.43, 2.27], [6.44, 10.32, 0.1], [2.92, 0.65, 8.51], [3.25, 2.98, 10.16], [8.78, 5.64, 6.16], [10.53, 1.38, 10.38], [9.42, 0.03, 1.64], [4.75, 0.36, 8.6], [3.26, 5.83, 8.56]], "H": [[3.69, 4.22, 2.46], [2.25, 10.55, 7.94], [9.45, 1.97, 5.03], [1.53, 10.63, 4.75], [6.84, 0.79, 6.87], [2.51, 1.28, 5.47], [10.45, 4.74, 4.33], [7.57, 9.16, 4.28], [2.66, 5.62, 9.55], [0.29, 4.94, 9.2], [5.58, 6.39, 9.56], [3.49, 8.39, 8.6], [6.11, 8.1, 7.03], [0.12, 0.77, 6.74], [7.83, 3.63, 9.36], [8.49, 6.65, 5.6], [5.22, 10.11, 8.04], [9.21, 8.49, 6.17], [2.76, 3.88, 0.08], [7.04, 9.73, 9.95], [4.96, 8.51, 1.14], [6.05, 6.46, 0.97], [3.5, 9.72, 10.28], [8.34, 4.64, 0.14], [5.72, 8.24, 2.96], [8.53, 6.08, 2.66], [9.4, 3.18, 2.51], [8.8, 6.32, 8.73], [2.65, 5.62, 4.64]], "N": [[2.53, 10.5, 1.88], [4.13, 10.08, 3.69], [5.33, 7.93, 3.85], [3.28, 8.42, 5.3], [1.59, 9.82, 4.11], [8.26, 10.14, 2.33], [0.73, 8.04, 5.73], [0.09, 10.47, 2.13], [9.84, 9.29, 4.13], [1.16, 1.01, 0.13], [9.38, 0.92, 0.46]]}}, "density": {"method": "It's an input.", "g_per_cm3": 1.43}, "pressure": {"method": "The static pressure at that density, in r²SCAN+rVV10 by our DFT code.", "known_error": "It was within 1.5 GPa of VASP's in 19 films. It depends on the quench, and isn't a prediction of a deposited film's stress.", "gpa": -0.8}, "thermal_conductivity": {"method": "Calculated by the harmonic theory of Allen and Feldman, in r²SCAN+rVV10 without spin, by our plane-wave PAW DFT code. That relaxed the cell's atoms again at its volume, to 0.003 eV/Å, and found its force constants by perturbation theory, at 500 eV and the k-point (¼, ¼, ¼). They were interpolated to 4×4×4 wavevectors. The long-ranged forces of the Born charges are left out in this cell, where the filled and empty levels at that k-point, which may be a defect's, lie within 0.5 eV, and the levels there are smeared by 0.05 eV. A mode's diffusivity sums its couplings to the others by the heat flux, and we gave that sum's delta function a Gaussian's standard deviation of 2.1 meV, which is four spacings of the lower half of the modes. The modes have Bose–Einstein statistics, and the structure is frozen at every temperature. Anharmonicity, the long free paths of sound waves, any electrons' heat and a film's interfaces are left out.", "known_error": "It failed its check, and can read far too low. For 17 films of silicon nitride, silicon and carbon at room temperature, it gave a median 0.7 of the measured value, and 0.4 to 1.0 for eight in ten. It told them apart no better than one constant does. Hydrogenated silicon came out at a third of the measured value, and a bulk diamond-like carbon at under a tenth. Three carbon films read 0.8 to 1.5 at room temperature, and 0.4 to 0.9 at 100 K.", "cautions": ["Some of these results are doubtful; see the notes after them."], "at_300_k_w_per_m_k": 0.719, "along_x_y_and_z_at_300_k_w_per_m_k": [0.963, 0.525, 0.669], "by_temperature_w_per_m_k": {"100 K": 0.282, "150 K": 0.42, "200 K": 0.539, "250 K": 0.639, "300 K": 0.719, "400 K": 0.832, "500 K": 0.903, "600 K": 0.948}, "notes_on_the_results": {"cautions": ["In this cell, halving or doubling the Gaussian changes the value at 100 K by 19%."]}}, "notes_on_the_results": {"remarks": ["One melt gave no relaxation. The relaxation stalled."]}, "run_times": ["r²SCAN+rVV10 relaxation, perturbation theory and Allen–Feldman sums in our DFT code (120 atoms): 567 s on 16 vCPUs (AMD EPYC)."]}